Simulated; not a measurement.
{"formula": "Ga2Te5", "space_group": "C2/m", "property": "lattice thermal conductivity", "of": {"temperature_K": 600}, "method": {"name": "the phonons' Boltzmann equation with three-phonon, four-phonon and isotope scattering, and wave-like tunnelling between branches, on forces from r²SCAN+rVV10", "program": "The DFT code, phono3py 4.13 and FourPhonon 1.3, with our own scripts for the force constants", "known_error": "In our test of r²SCAN+rVV10 near 300 K on 14 crystals of layers or chains, and none of molecules, it was typically a factor of 1.4 from the measured value, and mostly too high."}, "notes": ["The conductivity is a mean over directions, for the perfect lattice as it is at 0 K, whether or not that survives to this temperature.", "The force constants were fitted to the forces in 206 randomly displaced supercells, with Born charges found by perturbation theory with r²SCAN.", "Across weak bonds the value is the least sure: in three layered crystals, other random supercells moved it by 11 to 24%, and the ratio of the best direction to the worst by up to 37%.", "The strongest bonds set the cubic forces' share, which says little of a loosely held atom.", "The carriers' medians are weighted by the heat that each mode carries, and that of the free path needn't be the product of the other two. These medians follow whichever modes still carry the heat, so more scattering can raise them.", "The carriers' speed along a direction is only its part that way, and the figures that name no direction are of the mean.", "Branches are counted from the lowest at each wavevector.", "The phonons' mesh has 1,710 wavevectors, and a listed mode's share of the heat is that of all its equivalent wavevectors together. The modes nearest Γ also stand for the longer waves that the mesh misses, so their shares, and those of the lowest frequencies, depend on the mesh. The four-phonon rates are sampled at random, so the lifetime and share of a mode that is scattered mostly that way can be far off.", "Tunnelling between branches is in the conductivity, and is left out of the shares of the heat and of the medians.", "An element's sites are numbered in the order in which the structure lists them.", "Wavevectors q are in the reciprocal axes of the conventional cell.", "The values leave out spin–orbit coupling.", "The remaining notes are on the crystal's structure and ground state.", "Without spin–orbit coupling, a narrow gap in r²SCAN+rVV10 of a compound of Sb, Te, Hg or Tl can be too wide as well as too narrow."], "caution": "Some of these results are doubtful; see the notes after them.", "structure": {"cell": {"a": 13.363, "b": 4.172, "c": 9.955, "beta": 126.14}, "sites": [["Ga", "4i", 0.3773, 0, 0.5954], ["Te", "2a", 0, 0, 0], ["Te", "4i", 0.1819, 0, 0.6084], ["Te", "4i", 0.4085, 0, 0.1226]], "relaxed_in": "r²SCAN+rVV10", "starting_structure": "a calculated one from the Alexandria database"}, "values": {"conductivity_W_per_m_K": 1.3, "conductivity_by_axis_W_per_m_K": {"a": 0.41, "b": 2.7, "c": 0.56}, "principal_conductivities_W_per_m_K": [0.4, 0.77, 2.7], "isotopically_pure_conductivity_W_per_m_K": 1.3, "conductivity_in_100_nm_grains_W_per_m_K": 1.1, "conductivity_by_axis_within_one_100_nm_grain_W_per_m_K": {"a": 0.3, "b": 2.3, "c": 0.43}, "frequency_below_which_heat_is_carried_in_100_nm_grains_cm-1": {"50%": 38, "90%": 91}, "percent_of_heat_by_the_lowest_three_branches_in_100_nm_grains": 61, "lattice_thermal_diffusivity_mm2_per_s": 1.0, "isochoric_heat_capacity_MJ_per_m3_K": 1.28, "heat_carriers": {"median_free_path_nm": 12, "median_speed_km_per_s": 1.4, "median_lifetime_ps": 8.3, "percent_of_heat_capacity_that_carries_half_the_heat": 2.8}, "heat_carriers_along_the_best_direction": {"median_speed_km_per_s": 1.3, "median_lifetime_ps": 6.8, "percent_of_heat_capacity_that_carries_half_the_heat": 3.5}, "heat_carriers_along_the_worst_direction": {"median_speed_km_per_s": 0.84, "median_lifetime_ps": 20, "percent_of_heat_capacity_that_carries_half_the_heat": 0.26}, "frequency_below_which_heat_is_carried_cm-1": {"50%": 32, "90%": 85}, "percent_of_heat_by_frequency_cm-1": {"0 to 20": 28, "20 to 40": 33, "40 to 60": 20, "60 to 80": 8, "80 to 100": 5, "100 to 120": 2, "over 120": 4}, "percent_of_heat_by_branch": {"1": 19, "2": 23, "3": 24, "4": 6, "5": 7, "6": 4, "7 to 21": 16}, "modes_that_carry_the_most_heat": [{"branch": 3, "at": "q = (0, 0, 1/9)", "equivalent_wavevectors": 2, "frequency_cm-1": 11, "speed_km_per_s": 2.5, "lifetime_ps": 71, "percent_of_heat": 1.5}, {"branch": 3, "at": "q = (0, 1/19, 1/9)", "equivalent_wavevectors": 4, "frequency_cm-1": 19, "speed_km_per_s": 3.2, "lifetime_ps": 26, "percent_of_heat": 1.5}, {"branch": 3, "at": "q = (1/5, 1/19, −1/9)", "equivalent_wavevectors": 4, "frequency_cm-1": 18, "speed_km_per_s": 3.0, "lifetime_ps": 26, "percent_of_heat": 1.4}, {"branch": 3, "at": "q = (0, 1/19, 0)", "equivalent_wavevectors": 2, "frequency_cm-1": 15, "speed_km_per_s": 3.4, "lifetime_ps": 38, "percent_of_heat": 1.3}, {"branch": 3, "at": "q = (1/5, 1/19, 0)", "equivalent_wavevectors": 4, "frequency_cm-1": 19, "speed_km_per_s": 2.7, "lifetime_ps": 30, "percent_of_heat": 1.3}, {"branch": 2, "at": "q = (0, 0, 1/9)", "equivalent_wavevectors": 2, "frequency_cm-1": 9, "speed_km_per_s": 2.0, "lifetime_ps": 83, "percent_of_heat": 1.1}, {"branch": 2, "at": "q = (0, 1/19, 1/9)", "equivalent_wavevectors": 4, "frequency_cm-1": 11, "speed_km_per_s": 1.9, "lifetime_ps": 47, "percent_of_heat": 1.0}, {"branch": 1, "at": "q = (1/5, 1/19, −1/9)", "equivalent_wavevectors": 4, "frequency_cm-1": 10, "speed_km_per_s": 1.7, "lifetime_ps": 50, "percent_of_heat": 0.9}], "heat_capacity_weighted_anharmonic_linewidth_percent_of_frequency": 4.7, "cubic_forces_at_classical_thermal_displacements_percent_of_harmonic": 27, "four_phonon_percent_of_heat_carrying_phonons_scattering": 16, "tunnelling_percent_of_conductivity": 7}, "ground_state": {"method": "r²SCAN+rVV10", "program": "dft", "energy_above_hull_meV_per_atom": 7, "magnetic_order": "none"}, "notes_on_the_results": {"notes": ["The direction of the lowest principal value lies 13° from a.", "The conductivity would be 24% higher without four-phonon scattering, and 6% lower in the relaxation-time approximation.", "Our own correction for the longest sound waves, which phono3py's mesh samples poorly, gives 7% of the conductivity.", "The grains' walls are taken to scatter every phonon. The conductivity in grains includes 0.09 W/(m K) of tunnelling, which was calculated again with the walls' scattering added to the modes' widths. The values by axis within one grain include tunnelling.", "Tunnelling isn't calculated again for the mean values without four-phonon scattering and with one isotope of each element, but is held at 0.08 W/(m K).", "By the fitted force constants, the lowest optical mode at Γ is 44 cm⁻¹, moving the atoms mostly along b, with 84% of its kinetic energy on Te (44% on Te1 and 28% on Te2) and 16% on Ga; and the lowest mode of the waves that double the cell, at q = (1, 0, 1/2), is 17 cm⁻¹, moving the atoms mostly along b, with 80% of its kinetic energy on Te (35% on Te2 and 31% on Te1) and 20% on Ga. Under 40 cm⁻¹ the fit can be off by tens of cm⁻¹, and can hide a weak instability. A mode can be low because its atoms are heavy, so these shares needn't show which atom is held most loosely.", "At 600 K its phonons are strongly damped. Heat then also shifts their frequencies, which is left out, and can change the value by a third or more.", "A separate calculation of its harmonic spectrum, by frozen waves, found no imaginary mode at its own wavevectors.", "The remaining notes are on the crystal's structure and ground state.", "The crystal lies 7 meV per atom above another structure of this formula, one from the Materials Project in space group I4/m."]}, "run_times": {"this_property": ["Drawing of randomly displaced supercells: 1 s on 4 vCPUs (AMD EPYC).", "r²SCAN+rVV10 single point, 138 runs: from 6 s (28 atoms, 2×2×2 k-mesh) to 22 s (35 atoms, 18 k-points) on 16 vCPUs (AMD EPYC), summing to 26 min.", "r²SCAN+rVV10 single point, 72 runs: from 15 s (21 atoms, 2×2×2 k-mesh) to 26 s (21 atoms, 12 k-points) on 4 vCPUs (AMD EPYC), summing to 25 min.", "r²SCAN DFPT permittivity and Born charges with their ground state (7 atoms, 108 k-points, 375-point k-mesh for the density and further k-points of its own for the field's response): 70 s on 16 vCPUs (AMD EPYC).", "phono3py and FourPhonon, phonon Boltzmann transport with three-phonon scattering and randomly sampled four-phonon processes, after a fit of force constants to given forces (7 atoms, 1,710 three-phonon q-points): 12 min on 16 vCPUs (AMD EPYC).", "Together these used 12 vCPU-hours."]}}